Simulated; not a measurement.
{"formula": "CaTi2Rh2", "space_group": "I4/mmm", "property": "Bader charges", "method": {"name": "r²SCAN, with Bader's analysis of the density", "program": "our DFT code", "known_error": "In our tests on over 100 crystals, our DFT code's and VASP's mean charges of an element differed by 0.01 e in the median, and by about 0.3 e at most, in perchlorates, where our DFT code's match a calculation with all the electrons."}, "notes": ["A Bader charge is not an oxidation state: in a salt it's usually smaller, and in an alloy it also counts how the atoms share the space.", "Our own script averages the atoms' charges, and gives any maximum of the density on a bond between two like atoms of a non-metal or metalloid to those atoms.", "Electrons between the atoms, as in an electride, count as an atom's unless the density has a maximum there."], "structure": {"cell": {"a": 4.205, "c": 10.91}, "sites": [["Ca", "2a", 0, 0, 0], ["Ti", "4d", 0, 0.5, 0.25], ["Rh", "4e", 0, 0, 0.3778]], "relaxed_in": "r²SCAN", "starting_structure": "a calculated one from the Alexandria database"}, "values": {"mean_charges_e": {"Ca": 1.38, "Ti": 1.25, "Rh": -1.94}, "mean_basin_volumes_Å3": {"Ca": 14.0, "Ti": 11.9, "Rh": 29.3}}, "ground_state": {"method": "r²SCAN", "program": "our DFT code", "energy_above_hull_meV_per_atom": 45, "magnetic_order": "none"}, "run_times": {"this_property": ["Our DFT code, r²SCAN single point with Bader charges (5 atoms, 864 k-points): 13 s on 4 vCPUs (Intel Xeon)."]}}